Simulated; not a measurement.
{"title": "SiH₃* → SiH₂* + H*, at the two atoms of one dimer (Ge–SiH₃ and Sn–H) on Ge(001)-2×1", "sort": "decomposition of an adsorbed fragment", "process": "epitaxy on Ge from the vapour, or its doping, pretreatment or contamination", "equation": "SiH₃* → SiH₂* + H*", "surface": "Ge(001)-2×1: rows of dimers, eight to a cell. It is clean but for the reacting site. The site is the two atoms of one dimer (Ge and Sn), of which the first bears SiH₃ and the second H. In the equation, * marks a group on the surface.", "series": [{"series": "decomposition of an adsorbed fragment, as the site's atoms change (reaction: SiH₃* → SiH₂* + H*; crystal: Ge; face: (001)-2×1; cover of the other sites: none; site: the two atoms of one dimer; other atom's group: H)", "what_changes": "the site's atoms", "here": "at the two atoms of one dimer (Ge–SiH₃ and Sn–H)"}, {"series": "decomposition of an adsorbed fragment, as the reaction changes (crystal: Ge; face: (001)-2×1; cover of the other sites: none; site: the two atoms of one dimer; site's atoms: Ge and Sn; other atom's group: H)", "what_changes": "the reaction", "here": "SiH₃* → SiH₂* + H*, at the two atoms of one dimer (Ge–SiH₃ and Sn–H)"}], "method": {"slab": "The slab has 7 atomic layers, and was built at the bulk's r²SCAN+rVV10 lattice constants. Its lowest two layers are held, as is the underside's ending of H. The top's reconstruction and cover were chosen, and weren't tested against others. For this record DFT relaxed all but the 64 held atoms of the slab's 149 (SnGe₁₁₁SiH₃₆), in a periodic cell of 16.00 by 16.00 Å at 90° (2.56 nm²) that is 25 Å high.", "dft": "Plane-wave PAW DFT in our DFT code, with a cutoff of 510 eV (around which the plane waves fade out), the single k-point (0.25, 0.25), Gaussian smearing of 0.02 eV and a dipole correction. Structures were converged on r²SCAN+rVV10's own forces, to 0.03 eV/Å unless a doubt says otherwise, by our optimiser, in which a learned potential only chooses the next point. Each energy is then a single point with a search for lower electronic states, magnetic ones included. The values in HSE06-D3(BJ), rev-vdW-DF2 and RPBE are such single points on r²SCAN+rVV10's structures, and not those methods' own minima or saddles. RPBE has no dispersion term, so can put a state that dispersion binds, as it does a large adsorbed molecule, far too high.", "search": "Paths were searched with the potential PET-MAD (PET-MAD-S 1.6, learned from r²SCAN without spin), with D3(BJ) added. From 7 choices of reacting atoms it relaxed 98 poses with the bonds half made, tried to climb from 6 of them to saddles, and drove the bonds from 10 other starts, and found 8 paths, repeats included. The choices were of these sorts: the group's H moves to a surface Ge atom that is two bonds from its site, and its Si atom bonds to a surface Sn atom that is bonded to its site; the group's H moves to a surface Ge atom that is two bonds from its site, and its Si atom bonds to a surface Ge atom that is two bonds from its site; the group's H moves to a surface Ge atom that is three or more bonds from its site, and its Si atom bonds to a surface Sn atom that is bonded to its site; the group's H moves to a surface Ge atom that is three or more bonds from its site, and its Si atom bonds to a surface Ge atom that is two bonds from its site. 2 of the lowest paths were then tried in DFT. The record gives one that runs downhill from the gas if there is one, and otherwise the lowest, preferring those without side reactions. Each saddle has a negative curvature in DFT, and was followed down on both sides. A lower path, or another reaction altogether, may exist.", "zero_point_terms": "They are harmonic, from the vibrations of 13 atoms at and around the reacting bonds, with all the others held. Each is for r²SCAN+rVV10's own states, and needn't suit a method whose value is between others.", "warnings": "The optimiser's points go through the program's interface for dynamics, which can warn of a trajectory's energy whenever the search jumps to an unrelated structure. A real change of electronic state at a given structure shows against its single point, and is then listed as a doubt."}, "known_errors": ["This sort of step missed our check against measurements. Against a barrier that we estimated from the measured lifetime of SiH₃ on Si(001) and an assumed prefactor, with zero-point terms added and the lowest of our mechanisms, r²SCAN+rVV10 was 0.34 eV too low (36% of its size). On the same structures the error was 0.34 eV (37%) in HSE06-D3(BJ), 0.53 eV (56%) in rev-vdW-DF2, 0.40 eV (43%) in RPBE.", "In 94 random steps of this kind, a second search with two to four times the tries found a path more than 0.1 eV lower, or one with no barrier, in 6, where barriers averaged 1.0 eV. Six slower ones hadn't ended, and neither search can find a mechanism that wasn't among its routes.", "On our structures, mostly of non-metals, VASP's single points repeated 133 of r²SCAN+rVV10's barriers to 0.008 eV on average (1% of their mean size), and 159 reaction energies to 0.012 eV (1%). A finer k-mesh moved such values by under 0.01 eV on average (under 1%), and by 0.17 eV at most.", "Energies are electronic ones, extrapolated to no smearing, with no zero-point, thermal or entropy terms and no spin–orbit coupling. They hold for this slab and coverage, and the slab's size wasn't varied for this case."], "doubts": ["Some of these results are doubtful; see the notes after them."], "reacting_bonds": {"site_and_mechanism": "the group's H moves to a surface Ge atom that is three or more bonds from its site, and its Si atom bonds to a surface Ge atom that is two bonds from its site", "bonds_to_form": ["H147–Ge10", "Si146–Ge15"], "bonds_to_break": ["Si146–H147"]}, "outcome": "Two saddles were found on the path.", "values": [{"quantity": "barrier", "definition": "The energy of saddle 1 less that of the surface before the step. It's the path's largest rise from a minimum to a later saddle. The path itself starts 0.36 eV above the latter, and no barrier between those two was calculated.", "eV": {"r²SCAN+rVV10": 1.19, "HSE06-D3(BJ)": 1.31, "rev-vdW-DF2": 1.36, "RPBE": 1.44}, "agreement": "The slab's 3 methods with dispersion span 0.17 eV, or 14% of r²SCAN+rVV10's value.", "zero_point_term_to_add_eV": {"r²SCAN+rVV10": -0.11}}, {"quantity": "reverse barrier", "definition": "The energy of saddle 1 less that of the path's end. It's the largest such rise on the way back from the path's end.", "eV": {"r²SCAN+rVV10": 0.97, "HSE06-D3(BJ)": 0.93, "rev-vdW-DF2": 0.77, "RPBE": 0.79}, "agreement": "The slab's 3 methods with dispersion span 0.20 eV, or 21% of r²SCAN+rVV10's value.", "zero_point_term_to_add_eV": {"r²SCAN+rVV10": -0.1}}, {"quantity": "reaction energy", "definition": "The energy of the path's end less that of the surface before the step. It's negative where the step releases energy. The product is the minimum in which this path ends, and may not be the lowest.", "eV": {"r²SCAN+rVV10": 0.22, "HSE06-D3(BJ)": 0.38, "rev-vdW-DF2": 0.59, "RPBE": 0.65}, "agreement": "The slab's 3 methods with dispersion agree on the sign, and span 0.37 eV, or 168% of r²SCAN+rVV10's value. RPBE, without dispersion, has the same sign as r²SCAN+rVV10.", "zero_point_term_to_add_eV": {"r²SCAN+rVV10": -0.01}}, {"quantity": "reaction energy to the lowest product found", "definition": "The same equation's energy, to the lowest product of a separate search over sites and conformers, which was built by rule and relaxed by DFT. No path to that product was calculated. This case's series take this value. Its route or site, before it relaxed: the group's Si atom bridges to a Ge atom of the next dimer along the row, and what it loses takes that dimer's other atom. In it Ge15 is bonded to Ge27, Si146, Ge16 and Ge31; Ge16 is bonded to H147, Ge28, Ge32 and Ge15; Si146 is bonded to H149, H148, Ge11 and Ge15; H147 is bonded to Ge16.", "eV": {"r²SCAN+rVV10": -0.2, "HSE06-D3(BJ)": -0.13, "rev-vdW-DF2": -0.02, "RPBE": 0.05}, "agreement": "The slab's 3 methods with dispersion agree on the sign, and span 0.18 eV, or 90% of r²SCAN+rVV10's value. RPBE, without dispersion, has the opposite sign to r²SCAN+rVV10."}], "rate_constants": {"about": "log₁₀ of rates in s⁻¹ over one saddle at one site, by harmonic transition-state theory. Each takes its method's energies, and r²SCAN+rVV10's quantum vibrations of the atoms that the zero-point terms cover, with those under 50 cm⁻¹ raised to that. The spread is that of the methods with dispersion. It isn't the whole error, since tunnelling, other paths, anharmonic motion and the other atoms' entropy are left out. None is given where a barrier is too low for the theory, or from a molecule that the method binds by under 3kT. They haven't been checked against measurements, and aren't rates of growth or etching.", "tables": [{"of": "From the surface before the step over saddle 1.", "rates": [{"celsius": 300, "log10_per_second": {"r²SCAN+rVV10": 2.9, "HSE06-D3(BJ)": 1.8, "rev-vdW-DF2": 1.4, "RPBE": 0.7}, "spread_in_decades": 1.5}, {"celsius": 400, "log10_per_second": {"r²SCAN+rVV10": 4.3, "HSE06-D3(BJ)": 3.4, "rev-vdW-DF2": 3.1, "RPBE": 2.5}, "spread_in_decades": 1.2}, {"celsius": 500, "log10_per_second": {"r²SCAN+rVV10": 5.4, "HSE06-D3(BJ)": 4.6, "rev-vdW-DF2": 4.4, "RPBE": 3.8}, "spread_in_decades": 1.0}]}, {"of": "Backwards from the path's end over saddle 1.", "rates": [{"celsius": 300, "log10_per_second": {"r²SCAN+rVV10": 5.9, "HSE06-D3(BJ)": 6.2, "rev-vdW-DF2": 7.7, "RPBE": 7.5}, "spread_in_decades": 1.8}, {"celsius": 400, "log10_per_second": {"r²SCAN+rVV10": 7.1, "HSE06-D3(BJ)": 7.4, "rev-vdW-DF2": 8.6, "RPBE": 8.4}, "spread_in_decades": 1.5}, {"celsius": 500, "log10_per_second": {"r²SCAN+rVV10": 8.0, "HSE06-D3(BJ)": 8.2, "rev-vdW-DF2": 9.3, "RPBE": 9.2}, "spread_in_decades": 1.3}]}]}, "notes": ["Where two minima follow each other on the path, the saddle between them wasn't located. They can differ in conformation or in bonding."], "states": {"about": "All of these are r²SCAN+rVV10's, unless a key names another method. An atom's number is its place in the cell, and a bonded neighbour is any atom within about 1.3 times the sum of the covalent radii, which at a saddle can be a mere contact. Energies count from the surface before the step, with any arriving gas far away. An imaginary wavenumber is from DFT's curvature along a direction that the optimiser's model gave, so its size is a lower limit. Stiff vibrations are the harmonic ones above 1300 cm⁻¹, of the atoms around the reacting bonds alone. Bader's charges are left out where their basins were doubtful, and on a slab with covalent bonds between like atoms, where their signs can mislead. Löwdin's are on another scale, and are too positive by the electrons that their orbitals miss, as their mean shows. Atoms' moments are Hirshfeld's. A slab's gap and edges are those of the whole thin slab at its k-points, surface states and underside included, so they aren't the material's own. Those points omit Γ, so they can overstate even the slab's gap, and serve only to compare states. The dipole is the whole cell's, and is positive where its positive end is on top.", "in_order": [{"state": "the surface before the step", "is": "a minimum", "energy_eV": 0.0, "lengths_Å": {"H147–Ge10": 3.31, "Si146–Ge15": 4.49, "Si146–H147": 1.49}, "stiff_vibrations_per_cm": [2195, 2212, 2216], "bonded_neighbours_Å": {"Ge10": "Ge9 2.53, Ge22 2.53, Ge26 2.53", "Ge15": "Ge16 2.52, Ge31 2.52, Ge27 2.53", "Si146": "H149 1.48, H148 1.48, H147 1.49, Ge11 2.38", "H147": "Si146 1.49"}, "loewdin_charges_e": {"Ge10": -0.09, "Ge15": -0.1, "Si146": 0.43, "H147": -0.07, "mean of all atoms": 0.03}, "gap_eV": {"r²SCAN+rVV10": 0.75, "HSE06-D3(BJ)": 1.1}, "band_edges_from_the_vacuum_eV": {"r²SCAN+rVV10": {"highest_filled": -5.11, "lowest_empty": -4.36}, "HSE06-D3(BJ)": {"highest_filled": -5.21, "lowest_empty": -4.12}}, "dipole_e_Å": -0.06}, {"state": "the path's start", "is": "a minimum", "energy_eV": 0.36, "lengths_Å": {"H147–Ge10": 3.43, "Si146–Ge15": 4.52, "Si146–H147": 1.49}}, {"state": "saddle 1", "is": "a saddle", "energy_eV": 1.19, "lengths_Å": {"H147–Ge10": 1.64, "Si146–Ge15": 4.62, "Si146–H147": 2.14}, "angles_deg": {"Si146–H147–Ge10": 147, "H147–Si146–Ge15": 111}, "imaginary_wavenumber_per_cm": 557, "stiff_vibrations_per_cm": [1382, 2173, 2203], "bonded_neighbours_Å": {"Ge10": "H147 1.64, Ge26 2.46, Ge22 2.46, Ge9 2.59", "Ge15": "Ge16 2.52, Ge31 2.52, Ge27 2.53", "Si146": "H148 1.49, H149 1.49, Ge11 2.38", "H147": "Ge10 1.64"}, "loewdin_charges_e": {"Ge10": 0.11, "Ge15": -0.11, "Si146": 0.33, "H147": -0.05, "mean of all atoms": 0.03}, "moments_muB": {"cell": 2.0, "Ge9": 0.59, "Si146": 0.45, "Ge10": 0.16}, "gap_eV": {"r²SCAN+rVV10": 0.63, "HSE06-D3(BJ)": 0.94}, "dipole_e_Å": -0.03}, {"state": "intermediate 1", "is": "a minimum", "energy_eV": 1.02, "lengths_Å": {"H147–Ge10": 1.54, "Si146–Ge15": 4.48, "Si146–H147": 3.71}}, {"state": "intermediate 2", "is": "a minimum", "energy_eV": 1.04, "lengths_Å": {"H147–Ge10": 1.54, "Si146–Ge15": 4.29, "Si146–H147": 3.81}}, {"state": "saddle 2", "is": "a saddle", "energy_eV": 1.09, "lengths_Å": {"H147–Ge10": 1.54, "Si146–Ge15": 3.38, "Si146–H147": 4.18}, "angles_deg": {"Si146–H147–Ge10": 120, "H147–Si146–Ge15": 111}, "imaginary_wavenumber_per_cm": 63, "stiff_vibrations_per_cm": [2052, 2154, 2186], "bonded_neighbours_Å": {"Ge10": "H147 1.54, Ge22 2.46, Ge26 2.46, Ge9 2.51", "Ge15": "Ge27 2.52, Ge16 2.54, Ge31 2.57", "Si146": "H148 1.49, H149 1.49, Ge11 2.35", "H147": "Ge10 1.54"}, "loewdin_charges_e": {"Ge10": 0.12, "Ge15": -0.09, "Si146": 0.29, "H147": -0.01, "mean of all atoms": 0.03}, "moments_muB": {"cell": 0.0, "Si146": 0.58, "Ge9": -0.53}, "gap_eV": {"r²SCAN+rVV10": 0.55, "HSE06-D3(BJ)": 0.87}, "dipole_e_Å": -0.07}, {"state": "the path's end", "is": "a minimum", "energy_eV": 0.22, "lengths_Å": {"H147–Ge10": 1.54, "Si146–Ge15": 2.46, "Si146–H147": 4.55}, "stiff_vibrations_per_cm": [2049, 2148, 2172], "bonded_neighbours_Å": {"Ge10": "H147 1.54, Ge22 2.46, Ge26 2.46, Ge9 2.51", "Ge15": "Ge27 2.45, Ge16 2.52, Ge31 2.53, Si146 2.46", "Si146": "H148 1.49, H149 1.49, Ge11 2.46, Ge15 2.46", "H147": "Ge10 1.54"}, "loewdin_charges_e": {"Ge10": 0.11, "Ge15": -0.03, "Si146": 0.38, "H147": -0.02, "mean of all atoms": 0.03}, "moments_muB": {"cell": 0.0, "Ge9": 0.53, "Ge16": -0.52}, "gap_eV": {"r²SCAN+rVV10": 0.64, "HSE06-D3(BJ)": 0.97}, "dipole_e_Å": -0.02}]}, "structures": {"about": "Positions in Å of the reacting groups and the atoms that hold them, with the vacuum along +z. The slab is periodic in its plane, so two bonded atoms may be printed a cell apart. The minima and saddles are r²SCAN+rVV10's.", "the path's start": "Ge9 0.65 8.00 15.24; Ge10 3.11 8.00 15.28; Ge11 8.49 8.00 15.35; Ge15 8.56 11.99 15.74; Ge16 10.94 12.10 14.92; Ge22 3.92 6.02 14.09; Ge26 3.92 9.99 14.09; Ge27 8.10 10.09 14.12; Ge31 8.08 13.87 14.13; Si146 7.40 7.98 17.46; H147 5.93 7.93 17.23; H148 7.80 6.79 18.26; H149 7.72 9.21 18.23", "saddle 1": "Ge9 0.73 8.00 15.40; Ge10 3.32 8.00 15.34; Ge11 8.31 8.00 15.33; Ge15 8.54 11.98 15.72; Ge16 10.93 12.09 14.92; Ge22 3.94 6.02 14.03; Ge26 3.94 9.98 14.03; Ge27 8.08 10.10 14.08; Ge31 8.07 13.87 14.13; Si146 6.57 7.99 16.95; H147 4.48 8.00 16.50; H148 6.48 6.77 17.79; H149 6.49 9.20 17.82", "saddle 2": "Ge9 0.65 8.00 15.30; Ge10 3.16 8.00 15.33; Ge11 8.51 8.04 15.35; Ge15 8.55 11.86 15.74; Ge16 10.95 12.07 14.94; Ge22 3.91 6.02 14.07; Ge26 3.93 9.97 14.08; Ge27 8.12 10.07 14.02; Ge31 8.06 13.84 14.18; Si146 7.76 9.01 17.36; H147 3.75 7.99 16.75; H148 8.04 8.33 18.65; H149 6.32 9.39 17.31", "the path's end": "Ge9 0.66 8.00 15.31; Ge10 3.17 8.00 15.33; Ge11 8.55 8.21 15.40; Ge15 8.75 11.74 15.36; Ge16 11.26 12.01 15.34; Ge22 3.90 6.02 14.07; Ge26 3.95 9.97 14.08; Ge27 8.18 9.98 13.74; Ge31 8.03 13.88 14.24; Si146 7.84 10.04 16.88; H147 3.77 8.00 16.75; H148 8.20 10.02 18.32; H149 6.35 10.15 16.78"}, "notes_on_the_results": {"doubts": ["In at least one state a bare dimer is flat, with opposed spins, where the clean face's are buckled. ", "The total spin changes between the path's start and saddle 1. The crossing between the spin states wasn't calculated, and may lie higher or slow the step.", "The total spin changes between saddle 1 and intermediate 1. The crossing between the spin states wasn't calculated, and may lie higher or slow the step.", "The single point of saddle 1 has a force of 0.09 eV/Å, where the run that made its structure had 0.01."]}, "run_times": ["relaxations with the learned potential PET-MAD and D3(BJ) (149 atoms): 30 s on 8 vCPUs (AMD EPYC).", "r²SCAN+rVV10 relaxation in our DFT code, with the learned potential PET-MAD choosing the steps, 6 runs (149 atoms): 106 to 1,192 s each on 16 vCPUs (AMD EPYC, Intel Xeon).", "r²SCAN+rVV10 single point in our DFT code, with a search for lower electronic states, 17 runs (149 atoms): 361 to 1,446 s each on 16 vCPUs (AMD EPYC, AMD EPYC 9755, Intel Xeon, Intel Xeon 6975P-C, Intel Xeon Platinum 8259CL, Intel Xeon Platinum 8488C).", "search for the step's paths with the learned potential PET-MAD and D3(BJ) (149 atoms): 3,217 s on 16 vCPUs (AMD EPYC).", "r²SCAN+rVV10 search for saddles and their ends in our DFT code, with the learned potential PET-MAD choosing the steps, 2 runs (149 atoms): 6,097 to 53,905 s each on 16 vCPUs (AMD EPYC 9755, Intel Xeon).", "rev-vdW-DF2 single point in our DFT code, with a search for lower electronic states, 2 runs (149 atoms): 179 to 337 s each on 16 vCPUs (AMD EPYC, Intel Xeon 6975P-C).", "RPBE single point in our DFT code, with a search for lower electronic states, 2 runs (149 atoms): 171 to 249 s each on 16 vCPUs (AMD EPYC, Intel Xeon 6975P-C).", "HSE06-D3(BJ) single point in our DFT code, with a search for lower electronic states, 2 runs (149 atoms): 41 to 57 s each on one H100.", "rev-vdW-DF2 single points on 3 structures in our DFT code, with a search for lower electronic states (149 atoms): 1,729 s on 16 vCPUs (Intel Xeon).", "RPBE single points on 3 structures in our DFT code, with a search for lower electronic states (149 atoms): 1,457 s on 16 vCPUs (Intel Xeon 6975P-C).", "HSE06-D3(BJ) single points on 3 structures in our DFT code, with a search for lower electronic states (149 atoms): 123 s on one H100.", "r²SCAN+rVV10 force constants by finite differences in our DFT code, 4 runs (149 atoms): 4,927 to 12,894 s each on 16 vCPUs (AMD EPYC, Intel Xeon).", "search for the lowest product with the learned potential PET-MAD and D3(BJ) (149 atoms): 396 s on 16 vCPUs (AMD EPYC)."]}